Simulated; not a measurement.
{"formula": "Sr2Rh2Si", "space_group": "C2/c", "property": "orbital make-up of the electronic states", "method": {"name": "r²SCAN, with Löwdin's projections of the states", "program": "our DFT code", "known_error": "In our tests on 61 crystals, our DFT code and VASP agreed within 0.05 eV on a centre and 1 point on a share nine times in ten, but another choice of orbitals often changes a share by 10 to 60% of itself, and typically moves a centre by 0.1 eV, or by 0.3 for an early metal's d and 0.7 for a metal's p."}, "notes": ["Our DFT code projects the states on free atoms' orbitals, made orthogonal by Löwdin's method, and our own script averages over energy, so counts and shares are approximate.", "A shell's centre is the mean energy of the middle 80% of its filled states, over all its element's atoms, and its marks are the means around their 10% and 90% points. Its count includes its share of the bonds, so a formally empty shell has one too.", "Energies are from the Fermi level, and states are counted down to −12 eV, or −17 for Si 3p. A shell may have gaps between its marks, so its centre is a mean and needn't be a level. Weight in a distant band can pull a mark far out, and the centre too.", "Densities of states are of both spins, and are converged to about 5%, except beside narrow peaks and in dips. Those at the Fermi level are averaged over about 0.1 eV, so beside a steep edge they take in its tail.", "The rest of the states lies in shells that aren't named, such as most elements' outer s, or in no orbital, as between the atoms. Most metals' empty p shells aren't projected on, so their neighbours' counts and shares take in part of that weight.", "The empty d shell of Sr is projected on for the shares, and not for the counts.", "The d shell of Sr is wide enough to take in part of the neighbours' states, so its weight at the Fermi level can be too high."], "structure": {"cell": {"a": 10.434, "b": 5.988, "c": 7.383, "beta": 100.96}, "sites": [["Sr", "8f", 0.1487, 0.1233, 0.1441], ["Rh", "8f", 0.1198, 0.3775, 0.51], ["Si", "4e", 0, 0.5712, 0.25]], "relaxed_in": "r²SCAN", "starting_structure": "a calculated one from the Alexandria database"}, "values": {"filled_shells": {"Rh 4d": {"electrons_per_atom": 8.7, "centre_eV": -2.2, "lower_mark_eV": -3.9, "upper_mark_eV": -1.1}, "Si 3p": {"electrons_per_atom": 2.9, "centre_eV": -3.35, "lower_mark_eV": -4.5, "upper_mark_eV": -0.5}}, "states_at_the_fermi_level_per_eV_per_atom": 0.53, "mean_states_per_eV_per_atom_in_ranges_from_the_fermi_level": {"−1.5 to 0 eV": 0.65, "−0.3 to 0 eV": 0.44, "0 to 0.3 eV": 0.52, "0 to 1.5 eV": 0.44}, "shares_at_the_fermi_level_percent": {"Rh 4d": 34, "Si 3p": 24, "Sr 4d": 24, "the rest": 18}, "states_at_the_fermi_level_per_eV_per_atom_of_its_element": {"Sr 4d": 0.32, "Rh 4d": 0.44, "Si 3p": 0.64}}, "ground_state": {"method": "r²SCAN", "program": "our DFT code", "energy_above_hull_meV_per_atom": 11, "magnetic_order": "none"}, "notes_on_the_results": {"notes": ["Within 1.5 eV of the Fermi level the density of states, per eV and atom and averaged over about 0.1 eV, is highest (1.00) at −0.95 eV. Within 1.5 eV of the Fermi level it is lowest (0.11) at +0.50 eV."]}, "run_times": {"this_property": ["Our DFT code, r²SCAN single point with density of states, 2 runs (10 atoms, 245 k-points, 1,521-point k-mesh for the density of states): 40 to 42 s each on 16 vCPUs (AMD EPYC).", "Of these, the runs added for the analysis of the shells (methods run: r²SCAN) used 11 vCPU-minutes.", "Of these, the runs added for the analysis of the Fermi level (methods run: r²SCAN) used 11 vCPU-minutes.", "A calculation may also rest on runs that weren't added for it."]}}